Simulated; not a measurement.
{"formula": "RbTlMnSe2", "space_group": "C2/m", "property": "band gap", "method": {"name": "HSE06, without phonons or spin–orbit coupling, but for the values that name the coupling", "program": "dft", "known_error": "In our tests on 44 magnetic insulators of 3d metals, HSE06 missed the measured gap, mostly an edge of absorption, by 0.7 eV on average, and was usually too wide."}, "notes": ["Whether the gap is direct is judged in the zone of the magnetic cell, which is twice as large as the crystal's primitive cell and folds its bands.", "That is with the moments along c, and is only an estimate, since a magnet's band edges may be other states in the two methods.", "The remaining notes are on the crystal's structure and ground state.", "r²SCAN+rVV10 can choose the wrong magnetic order, or give one to a crystal that really has none."], "values": {"band_gap_eV": 2.22, "gap_type": "indirect", "least_direct_gap_eV": 2.51, "band_gap_with_spin_orbit_eV": 2.15}, "structure": {"cell": {"a": 17.294, "b": 4.238, "c": 9.811, "beta": 119.67}, "sites": [["Rb", "4i", 0.2277, 0, 0.2468], ["Tl", "4i", 0.4323, 0, 0.1069], ["Mn", "4i", 0.0621, 0, 0.4339], ["Se", "4i", 0.1076, 0, 0.7214], ["Se", "4i", 0.3845, 0, 0.6363]], "relaxed_in": "r²SCAN+rVV10", "starting_structure": "a calculated one from the Alexandria database"}, "ground_state": {"method": "r²SCAN+rVV10", "program": "dft", "energy_above_hull_meV_per_atom": 40, "band_gap_eV": 1.7, "band_gap_with_spin_orbit_eV": 1.64, "magnetic_order": "antiferromagnetic"}, "notes_on_the_results": {"notes": ["The gap with spin–orbit coupling is HSE06's, less the 0.07 eV that the coupling takes from the gap in r²SCAN+rVV10 on this structure."]}, "run_times": {"this_property": ["HSE06 single point with band energies (20 atoms, 18 k-points, bands at 6 k-points, spin-polarised): 97 s on 32 vCPUs (Intel Xeon)."]}}